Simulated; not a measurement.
{"formula": "KAuSe", "space_group": "Cmcm", "property": "point defect", "of": {"defect": "F on Se's site"}, "method": {"name": "r²SCAN+rVV10 supercell at one k-point, searched from several starting structures in PBEsol, corrected for its size, and set against HSE06's band edges", "program": "VASP 6.6.1, with our DFT code for the band edges and the permittivity, and pydefect 0.10.1 for the correction"}, "notes": ["Charges from +1 to −1 were calculated, in a supercell of 48 atoms whose images lie 12.3 Å apart. There, at one mean-value k-point, away from Γ, VASP relaxed ten defect structures with PBEsol, and then, with r²SCAN+rVV10, the best at each charge that the defect held. A relaxation stops, often at its first step in the second functional, once it is predicted to gain under 4 meV more in the first or 8 meV in the second, and that gain is counted. One that runs out of steps may have up to 50 meV left. The size correction (after Kumagai and Oba) uses a static permittivity of 5.5 to 10.7 by axis.", "Only the nearest neighbours are listed, so longer bonds may be left out.", "The remaining notes are on the crystal's structure and ground state.", "The gap in r²SCAN+rVV10 is typically 20 to 30% too narrow, by our tests.", "With spin–orbit coupling a gap in r²SCAN+rVV10 is usually too narrow, so it needn't be nearer the real one than the gap without."], "caution": "Some of these results are doubtful; see the notes after them.", "values": {"stable_charges": null, "transition_levels": null, "formation_energy_with_fermi_level_at_valence_band_top_eV": null, "formation_energy_with_fermi_level_in_mid_gap_eV": null}, "structure": {"cell": {"a": 6.413, "b": 8.099, "c": 6.593}, "sites": [["K", "4c", 0, 0.3641, 0.25], ["Au", "4a", 0, 0, 0], ["Se", "4c", 0, 0.7785, 0.25]], "relaxed_in": "r²SCAN+rVV10", "starting_structure": "a measured one from the Crystallography Open Database"}, "ground_state": {"method": "r²SCAN+rVV10", "program": "our DFT code", "energy_above_hull_meV_per_atom": 0, "magnetic_order": "none"}, "notes_on_the_results": {"notes": ["The band edges are HSE06's, by our DFT code, 2.7 eV apart. Aligned by the mean electrostatic potential, HSE06's valence-band top lies 0.38 eV below r²SCAN+rVV10's, and its conduction-band bottom 0.18 eV above r²SCAN+rVV10's, whose gap is 2.18 eV with the supercell's settings. These values leave out spin–orbit coupling, which narrows the ground state's gap by 0.12 eV. Unless it is said below, a deep level stays put while those edges move, so its depth changes by that edge's shift.", "The defect's levels aren't settled, since at a charge of +1 the whole cell rearranged. Started from the same rearrangement, the perfect supercell gains nothing that matters in PBEsol, so the rearrangement is the defect's own, and reaches too far for this cell.", "The study goes on without counting those runs of the defect, so none of the numbers below is settled. As the Fermi level rises through the gap, the defect's charge goes from +1 to −1. (+1/−1) isn't settled: at a charge of 0, the search for a trapped hole found only one that has at most a quarter of its orbital on any one atom, and whose depth this method can't give. Such a carrier can still be a small polaron that one atom shares with its neighbours. By r²SCAN or r²SCAN+rVV10, with the self-interaction taken out, most that we examined had over two thirds of their orbital on seven atoms. Whatever that state's energy, the charges +1 and −1 cross 0.59 eV above the valence-band top and 2.14 eV below the conduction-band bottom, so the acceptor level is at least that deep. The charge of +1 may not be stable at all, since the state at a charge of 0 may lie lower.", "At a charge of +1, it has 2 Au at 2.21 Å and 2 K at 3.01 to 3.20 Å, where Se had 2 Au at 2.44 Å and 3 K at 3.28 to 3.36 Å (of which 1 K is now 3.51 Å away). At a charge of −1, it has 5 K at 2.50 to 2.77 Å, where Se had 2 Au at 2.44 Å and 3 K at 3.28 to 3.36 Å (of which 2 Au are now 3.54 Å away), and lies 0.9 Å off the site, and 2 K atoms have moved 0.8 to 0.9 Å towards the defect's site.", "Formation energy, not settled: 1.87 eV with the Fermi level in mid-gap (2.04 eV at the valence-band top and 0.50 eV at the conduction-band bottom), under the conditions of growth that favour the defect most, with chemical potentials, counted from the elements at 0 K, of −3.84 eV for F and −0.32 eV for Se, in equilibrium with elemental Au and solid KF from the Materials Project.", "At a charge of +1 at least one starting structure didn't settle, or rearranged the whole cell, and is left out.", "These further numbers aren't settled. A state at a charge of 0 isn't counted, since a carrier might trap itself more deeply. Another state at a charge of +1 isn't counted, since the whole cell rearranged. If they are counted, then by r²SCAN+rVV10's own states, at +1, 0 and −1, the metastable (0/−1) lies 0.51 eV above the valence-band top, and (+1/−1) lies 0.80 eV above the valence-band top. At a charge of 0 the search for a trapped hole found one that is bound by 0.60 eV, but only 17% of it lies on its leading atom. The distortion that traps the hole costs 0.29 eV, so that its light would peak at 1.85 eV."], "on_the_method": {"known_error": "Twenty donors' levels were 0.15 eV from measured ones on average, but the seven deeper than 0.1 eV were 0.4 off and the worst 1.4; formation energies were 0.5 eV off for Schottky and Frenkel pairs, nearly all in halides, and a like calculation of neutral oxygen vacancies was 0.8 eV off."}}, "run_times": {"this_property": ["Our DFT code, r²SCAN single point, 2 runs (6 atoms): 7 s (60 k-points) and 9 s (216 k-points) on 4 vCPUs (AMD EPYC).", "Our DFT code, r²SCAN single point with band energies, 3 runs (6 atoms, 60 k-points): from 7 s (bands at 16 k-points) to 11 s (bands at 76 k-points) on 4 vCPUs (AMD EPYC), summing to 26 s.", "Our DFT code, HSE06 single point with band energies (6 atoms, 64 k-points, bands at 3 k-points): 45 s on 16 vCPUs (AMD EPYC).", "Our DFT code, r²SCAN single point with band energies (6 atoms, 180 k-points, bands at 4 k-points): 11 s on 4 vCPUs (AMD EPYC).", "Our DFT code, r²SCAN DFPT Γ-point phonons, permittivity and Born charges with their ground state (6 atoms, 108 k-points, further k-points of its own for the field's response): 31 s on 16 vCPUs (AMD EPYC).", "pydefect, finite-size charge corrections, 12 runs: 2 to 4 s each on 4 vCPUs, summing to 34 s.", "Its runs, timed or not, include those on the perfect crystal, and any on an element, but not those behind its hull of competing phases."]}}